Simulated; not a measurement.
{"material": "amorphous Si₇₉B₂₁ oxynitride with 24% N", "nominal_atomic_percent": {"B": 7.8, "N": 15.08, "O": 47.77, "Si": 29.35}, "how_its_cells_were_made": "The learned potential PET-MAD-S 1.6 cooled 6 melts of about 100 atoms (starting temperature 4000 to 4500 K) at 110 to 120 K/ps, with its pressure corrected to DFT's, to 45% of their starting temperature, and then to 300 K in a few ps. VASP, in r²SCAN+rVV10 without spin, then relaxed each glass's atoms and volume at 0 K. Springs kept the hot anions from pairing. So fast a quench leaves more disorder than a real glass has, and the composition may really crystallise or unmix.", "caution": "Some of these results are doubtful; see the notes after them.", "cell": "Number 3 of 6. One cell's values scatter about the glass's.", "atoms_in_the_cell": {"B": 8, "N": 16, "O": 48, "Si": 30}, "structure": {"method": "A learned potential's quench, last relaxed in r²SCAN+rVV10 by our DFT code.", "cubic_cell_side_angstrom": 11.29, "positions_angstrom": {"B": [[8.24, 1.89, 8.37], [4.11, 7.92, 0.46], [3.2, 1.48, 2.11], [5.6, 6.12, 9.52], [9.89, 0.79, 7.37], [4.31, 1.16, 6.95], [2.33, 7.71, 6.45], [9.35, 3.24, 7.6]], "N": [[8.6, 3.18, 8.91], [5.65, 7.49, 8.96], [0.1, 6.14, 8.22], [9.02, 1.9, 7.1], [5.17, 8.81, 0.19], [7.48, 8.86, 10.83], [9.5, 7.55, 0.84], [5.76, 4.76, 1.46], [3.06, 7.73, 7.51], [0.03, 7.68, 3.1], [4.43, 5.48, 8.93], [8.71, 4.52, 0.17], [9.66, 1.66, 11.11], [10.79, 5.27, 1.9], [2.57, 3.4, 8.33], [10.39, 6.52, 5.53]], "O": [[6.73, 7.23, 1.73], [7.82, 10.53, 4.43], [8.76, 7.25, 3.52], [1.62, 7.7, 5.37], [11.19, 0.49, 1.74], [5.14, 6.43, 6.42], [1.2, 4.99, 5.97], [10.19, 11.16, 6.45], [6.39, 8.41, 5.18], [2.98, 3.71, 4.48], [3.14, 0.76, 7.61], [0.36, 3.65, 3.89], [5.43, 6.32, 3.8], [4.14, 7.01, 1.51], [4.26, 1.63, 5.66], [1.34, 7.0, 0.96], [0.72, 0.34, 10.59], [6.33, 3.01, 11.22], [9.45, 9.59, 2.55], [1.38, 9.65, 0.87], [1.81, 5.73, 3.36], [10.97, 3.69, 9.84], [1.71, 2.03, 5.94], [2.52, 0.76, 1.18], [6.69, 10.53, 6.76], [9.16, 4.63, 3.98], [8.52, 0.62, 2.2], [6.57, 5.64, 10.34], [10.1, 4.17, 6.97], [5.73, 10.24, 9.14], [9.82, 10.18, 10.75], [7.55, 6.05, 5.46], [10.87, 9.24, 5.04], [3.81, 3.69, 10.89], [11.1, 8.81, 7.56], [6.87, 9.85, 2.12], [9.85, 2.75, 2.29], [7.59, 0.8, 8.87], [8.68, 8.97, 6.43], [3.09, 8.03, 10.85], [5.44, 1.21, 7.67], [1.92, 5.2, 10.07], [4.25, 2.32, 1.78], [0.72, 8.31, 9.94], [10.39, 0.58, 8.65], [10.81, 6.03, 10.63], [2.83, 1.32, 3.44], [9.51, 7.93, 9.37]], "Si": [[0.09, 7.75, 4.77], [9.13, 8.67, 10.76], [4.92, 3.38, 0.74], [0.39, 5.14, 9.63], [10.34, 4.06, 3.02], [8.94, 6.1, 4.65], [3.24, 4.39, 9.52], [1.58, 8.27, 0.0], [9.82, 5.83, 0.58], [5.98, 8.85, 9.94], [6.38, 0.0, 8.14], [11.02, 7.75, 8.79], [4.45, 6.87, 7.84], [6.63, 8.69, 1.02], [10.19, 9.55, 6.45], [10.41, 0.33, 10.24], [1.15, 11.26, 0.82], [1.6, 4.54, 4.46], [8.15, 10.5, 2.85], [9.81, 1.35, 1.52], [2.27, 2.12, 7.47], [7.38, 9.59, 5.67], [6.11, 6.8, 5.2], [6.97, 4.53, 0.17], [11.08, 5.45, 6.69], [0.77, 6.38, 2.3], [2.96, 2.13, 4.82], [9.46, 3.26, 10.4], [5.47, 6.29, 2.17], [9.75, 8.03, 2.47]]}}, "density": {"method": "The volume that VASP's r²SCAN+rVV10 gave after the learned potential's quench.", "known_error": "It was 4% from the measured density (root mean square) in 45 oxide glasses and dense films.", "g_per_cm3": 2.22}, "thermal_conductivity": {"method": "Calculated by the harmonic theory of Allen and Feldman, in r²SCAN+rVV10 without spin, by our plane-wave PAW DFT code. That relaxed the cell's atoms again at its volume, to 0.003 eV/Å, and found its force constants by perturbation theory, at 500 eV and Γ. They were interpolated to 4×4×4 wavevectors, with the long-ranged forces of the Born charges. A mode's diffusivity sums its couplings to the others by the heat flux, and we gave that sum's delta function a Gaussian's standard deviation of 1.7 meV, which is four spacings of the lower half of the modes. The modes have Bose–Einstein statistics, and the structure is frozen at every temperature. Anharmonicity, the long free paths of sound waves, any electrons' heat and a film's interfaces are left out.", "known_error": "It usually reads low, and it failed its check on films. For about 55 bulk oxide glasses at room temperature, it gave a median 0.8 of the measured value, and 0.65 to 1.1 for eight in ten. About a quarter of those were measured as diffusivities, which we multiplied by our own heat capacities. For 19 oxide and nitride films the median was 0.8 too, but that range was 0.5 to 1.6, and it predicted the changes between one laboratory's films no better than assuming none. In–Zn and In–Ga–Zn oxides read 0.45 to 0.75, and no oxide of Hf or Zr could be checked. Other temperatures are nearly unchecked, and the cold values can be much lower still, as Si₃N₄'s was at 100 K.", "at_300_k_w_per_m_k": 0.82, "along_x_y_and_z_at_300_k_w_per_m_k": [0.687, 0.799, 0.974], "by_temperature_w_per_m_k": {"100 K": 0.366, "150 K": 0.534, "200 K": 0.657, "250 K": 0.75, "300 K": 0.82, "400 K": 0.918, "500 K": 0.979, "600 K": 1.02}}, "dielectric_response": {"method": "Perturbation theory in r²SCAN+rVV10 by our DFT code, on a shifted 2×2×2 mesh, with the ions' part from the harmonic modes at Γ. One soft mode can dominate that part in a cell.", "known_error": "These weren't themselves checked against measurements. In 356 oxide cells both constants were a median 2% above those of a method in VASP, whose static constant erred by about 25% against measured oxides. That one was 1.6 to 1.8 times too high for five of nine films with much La or Zr, and only 0.4 to 0.6 of the four highest measured constants, those of Nb₂O₅, SrTa₂O₆, LaLuO₃ and a bismuth borate.", "electronic_dielectric_constant": 2.42, "static_dielectric_constant": 4.27, "mean_born_charges_e": {"B": 2.04, "N": -1.94, "O": -1.67, "Si": 3.17}}, "notes_on_the_results": {"caution": ["In this cell, as last relaxed in r²SCAN+rVV10 by our DFT code, boron has only two neighbours within 2 Å at 1 of 8 sites. The learned potential's fast quench often leaves such atoms, which a real glass needn't have. In r²SCAN+rVV10, cells with them typically have a harmonic mode at 1,800 to 2,100 cm⁻¹, which cells without them lack."]}, "run_times": ["r²SCAN+rVV10 relaxation, perturbation theory with a field and Allen–Feldman sums in our DFT code (102 atoms): 507 s on 16 vCPUs (AMD EPYC)."]}